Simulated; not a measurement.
{"formula": "Tb3Au3Sb4", "space_group": "I-43d", "property": "band gap under pressure", "method": {"name": "r²SCAN, from cells of slightly less and more volume with the shape and atoms relaxed, at 0 K", "program": "our DFT code", "known_error": "In our tests of r²SCAN on nine mostly stiff crystals without moments, the gap's dE/d ln V was on average 1.0 eV from the measured one and its dE/dP 7 meV per GPa, though a soft crystal's error per GPa can be many times that; none of those tests used our PAW files with 4f in the core."}, "notes": ["With 4f held in the core, the band edges are those of the other electrons, and the real crystal may have a 4f level between them.", "The slopes leave out spin–orbit coupling, which can change them.", "The remaining notes are on the crystal's structure and ground state.", "Tb is calculated as trivalent, with its 4f electrons held in the core, so their moment and levels are left out. Its PAW file is pslibrary's, regenerated with an added f projector that was set by agreement with VASP.", "The ground state's values with spin–orbit coupling are our DFT code's without it, plus the changes that VASP finds in r²SCAN, since our DFT code can't add it with our PAW files that hold 4f electrons in the core."], "caution": "Some of these results are doubtful; see the notes after them.", "structure": {"cell": {"a": 9.904}, "sites": [["Tb", "12a", 0.375, 0, 0.25], ["Au", "12b", 0.875, 0, 0.25], ["Sb", "16c", 0.0871, 0.0871, 0.0871]], "relaxed_in": "r²SCAN", "starting_structure": "a calculated one from the Open Quantum Materials Database"}, "values": {"gap_slope_with_pressure_meV_per_GPa": -2.4, "gap_slope_with_log_volume_eV": 0.21, "least_direct_gap_slope_with_log_volume_eV": -1.33, "hydrostatic_bulk_modulus_GPa": 87.8}, "ground_state": {"method": "r²SCAN", "program": "our DFT code", "energy_above_hull_meV_per_atom": 0, "band_gap_eV": 0.77, "band_gap_with_spin_orbit_eV": 0.68, "magnetic_order_without_4f_moments": "none"}, "notes_on_the_results": {"notes": ["With 2% less and more volume (steps of 0.02 in ln V), and the shape and atoms relaxed, the pressure changes by +1.84 and −1.67 GPa, which is a bulk modulus of 87.8 GPa.", "The r²SCAN gap changes by −5 meV when squeezed and by +4 meV when stretched, so dE/d ln V is 0.21 eV and dE/dP is −2.4 meV per GPa.", "The least direct gap changes by +27 meV when squeezed and by −26 meV when stretched, so its dE/d ln V is −1.33 eV and its dE/dP is 15.2 meV per GPa.", "A slope of under 1 eV in the volume is within the method's error, so even its sign is unsure.", "The remaining notes are on the crystal's structure and ground state.", "Without spin–orbit coupling, a narrow gap in r²SCAN of a compound of Sb, Te, Hg or Tl can be too wide as well as too narrow."]}, "run_times": {"this_property": ["Our DFT code, r²SCAN relaxation in a fixed cell, 3 runs (20 atoms, 5×5×5 k-mesh): from 16 s (1 step) to 28 s (2 steps) on 16 vCPUs (AMD EPYC), summing to 69 s.", "Our DFT code, r²SCAN single point with band energies, 3 runs (20 atoms, 4×4×4 k-mesh): from 35 s to 36 s (both of those: bands at 9 k-points) on 4 vCPUs (AMD EPYC), summing to 1.8 min.", "Together these used 26 vCPU-minutes."]}}